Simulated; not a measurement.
{"reaction": "[Cu(H₂O)₆]²⁺ + CHN₄⁻ ⇌ [Cu(CHN₄)(H₂O)₄]⁺ + 2 H₂O", "what": "Binding of CHN₄⁻, to give Cu(II) with 1 × tetrazolate, at a net charge of +1", "ligand": {"name": "tetrazolate", "as_a_neutral_molecule": "CH₂N₄", "SMILES_without_its_movable_protons,_and_with_its_donors_numbered": "c1[n-:1][n:2][n:3][n:4]1"}, "about": "An equilibrium in water at 25 °C and infinite dilution, of the sort that decides what wet etches, cleans and polishes dissolve and keep in solution. A complex here has one central atom, and is given in its lowest form found, with whatever number of bound waters that has. Ions and ligands are crossed to fill series, so many of these species would really precipitate, polymerise or react further, or form too slowly to be seen, and none of that is considered.", "series": ["Binding of CHN₄⁻, to give M(II) with 1 × tetrazolate, at a net charge of +1", "Binding of L, with a charge of −1, to give Cu(II) with 1 × L, at a net charge of +1", "Binding of CHN₄⁻, to give Cu(II) with n × tetrazolate, at a net charge of +2 − n"], "method": {"solvent": "There are two models of the water, both inside a continuum. The fuller one gives each solute 12 explicit outer waters, beyond any that are bound to its centre. The other has no outer waters. The continuum has no hydrogen bonds, and hydrates small or highly charged ions too weakly, so without outer waters a reaction that neutralises charge is often too favourable by many powers of ten.", "structures": "The learned potential OrbMol-v2, with a cheap continuum and corrections from DFT, searched the number of bound waters, the donors, the protons' places, the shape and the conformation. The lowest forms were then relaxed in B3LYP-D4 by PySCF, in C-PCM water with SMD's radii, with def2-SVP on H to F, def2-TZVP on heavier atoms (less the main groups' f functions), and diffuse functions on N, chalcogens and halogens. They were ranked by their free energy in ωB97M-V, the main method, less 8 kJ/mol for each bound water, which is our estimate of its gain from outer waters. The lowest was given outer waters, as were any close second and any likely form with one or two more bound waters, which may last only among outer ones. The lowest of those was then taken, by that method and the potential's vibrations, or by DFT's own where those were in doubt. It's used in every method. The model with no outer waters uses the form from which that cluster was begun, which needn't be its own lowest. Except under its clusters, a species is described below as it is with no outer waters.", "outer_waters": "The learned potential searched about 250 arrangements of the outer waters on that form, and B3LYP-D4 relaxed the whole of the likeliest cluster in which the solute keeps its protons and ligands. Its vibrations are from one-sided differences of DFT's forces, less the potential's estimate of their anharmonic error. A solute X has the chemical potential of X(H₂O)₁₂, less that of (H₂O)₁₂ at a twelfth of the liquid's concentration. One minimum so stands for the liquid's many arrangements. Bound waters may come off as it relaxes, which leaves more than 12 outer ones, and those further ones are subtracted at water's own chemical potential. The solute's conformation isn't searched again among the waters, so it may keep an inner hydrogen bond that they would really open. A free ligand, or an ion with only water's ligands, usually has the mean of two or three independent searches. Any CCSD(T) value with outer waters is ωB97M-V's, plus what CCSD(T) changes in the reaction without them, in which each proton is for this counted as H₃O⁺ less H₂O. There is none if a species has another form among the waters.", "free_energies": "All methods share the terms for nuclear motion: a rigid rotor with B3LYP-D4's unscaled harmonic vibrations, from differences of its forces, with Grimme's free-rotor entropy for modes under about 100 cm⁻¹. Small imaginary wavenumbers, which waters' nearly free turns often give, count as real. The terms include the spin's multiplicity and the symmetry number, which for a complex and its clusters is that of its donors on the nearest ideal polyhedron, halved if it's chiral and its ligand isn't. A linear complex has the whole molecule's, if that is larger. Other forms, conformers and orbital degeneracy aren't counted. Solutes are at 1 mol/L, and water is the pure liquid.", "energies": "Final energies are single points by PySCF, in the def2-TZVPD basis with density fitting, in SMD's continuum of water at 25 °C, with SMD18's radii for Br and I and at least 2 Å for each metal. Elements past Kr have def2's scalar-relativistic core potentials, and there is no other relativity, no spin–orbit coupling and no counterpoise correction. The second continuum is C-PCM, with 1.2 times the van der Waals radii (1.32 Å for H, and at least 2.4 Å for metals) and no surface tensions. The values in a vacuum are on the same structures. There most ions with two or more negative charges don't bind their last electrons, which only the basis holds in. Open shells are unrestricted. Several fillings of the centre's open shell were tried where its levels lie close.", "water": "With outer waters, a water molecule's chemical potential is the step from (H₂O)₁₂ to (H₂O)₁₃, by the means of about 16 searches of each. Without them, it's that of one molecule in the continuum, at 55.34 mol/L.", "properties": "Charges, spins and Wiberg's bond orders are of ωB97M-V's orbitals in SMD, in intrinsic atomic orbitals that are built on the free atoms' Hartree–Fock orbitals. The frontier levels are that calculation's too, where the lowest empty one is often a diffuse state, and the dipole is about the centre of mass.", "tests": "Of 464 species that were searched again with twice the starts, 13 came out over 14 kJ/mol lower with outer waters, which is 2.5 powers of ten in a constant, and 13 as much higher. The largest fall was 25 kJ/mol. Of 925 searches of outer waters on ions that had several, 1 ended over 25 kJ/mol above their middle one, or the lower of two. Such a stray is left out, but wouldn't be noticed in a complex with a ligand, which nearly always has only one. In 189 reactions with no outer waters, ωB97M-V/def2-QZVPPD was 2.9 kJ/mol from the main method on average (4.2% of their free energies' mean size). In 189 reactions with no outer waters, ωB97M-V by Psi4 was 0.9 kJ/mol from the main method on average (1.3% of their free energies' mean size).", "runs": "The runs below include those on rival forms, whose warnings needn't apply to the forms that are used."}, "results": [{"model": "with 12 outer waters", "equation": "[Cu(H₂O)₆]²⁺ + CHN₄⁻ ⇌ [Cu(CHN₄)(H₂O)₄]⁺ + 2 H₂O", "known_error": "Against 553 binding constants that were measured, or follow from measured constants, ωB97M-V's values with 12 outer waters were 2.5 powers of ten off on average (50% of their mean size), with a mean error of +1.8. The other methods' average misses were: PBE0-D3(BJ) 3.3, r²SCAN-D4 2.9, CCSD(T) 2.5 (on 131). Between like-charged cases that differ only in the ion or the ligand, the 2741 changes were off by 67% of their measured mean size, and 92% of the 1754 of a power of ten or more had the right sign. Within one oxidation state, the 2708 changes were off by 67% of their measured mean size, and 92% of the 1736 of a power of ten or more had the right sign. The check of ωB97M-V, whose marks were 2 powers of ten, 50% and 85%, was missed. For the 270 with a ligand that we class, like this one, as binding by one donor, the mean error was +0.3, with a standard deviation of 1.9. For the 137 with this case's charges, the mean error was +1.3, with a standard deviation of 2.0. For the 59 with this ion, the mean error was +2.8, with a standard deviation of 2.0. Too few have this ligand to give an error for those.", "scatter": "Independent searches of one solute's outer waters scatter by about 6 kJ/mol, which here is a standard deviation of about 1.3 in the value.", "log₁₀ K of binding": {"ωB97M-V": 4.1, "PBE0-D3(BJ)": 6.6, "r²SCAN-D4": 5.8}, "agreement": "The 3 methods agree in sign, and span 2.5, or 61% of ωB97M-V's value. They share the structures and the model of the water, whose errors aren't in that spread."}, {"model": "with no outer waters", "equation": "[Cu(H₂O)₆]²⁺ + CHN₄⁻ ⇌ [Cu(CHN₄)(H₂O)₄]⁺ + 2 H₂O", "known_error": "Against 553 binding constants that were measured, or follow from measured constants, ωB97M-V's values with no outer waters were 9.3 powers of ten off on average (185% of their mean size), with a mean error of +9.3. The other methods' average misses were: PBE0-D3(BJ) 10.0, r²SCAN-D4 10.1, LC-ωPBE-D3(BJ) 10.4, CCSD(T) 9.1 (on 188). Between like-charged cases that differ only in the ion or the ligand, the 2741 changes were off by 121% of their measured mean size, and 93% of the 1754 of a power of ten or more had the right sign. Within one oxidation state, the 2708 changes were off by 120% of their measured mean size, and 93% of the 1736 of a power of ten or more had the right sign. The check of ωB97M-V, whose marks were 2 powers of ten, 50% and 85%, was missed. For the 270 with a ligand that we class, like this one, as binding by one donor, the mean error was +6.9, with a standard deviation of 5.1. For the 137 with this case's charges, the mean error was +7.7, with a standard deviation of 4.2. For the 59 with this ion, the mean error was +9.6, with a standard deviation of 5.4. Too few have this ligand to give an error for those.", "log₁₀ K of binding": {"ωB97M-V": 9.0, "PBE0-D3(BJ)": 10.7, "r²SCAN-D4": 10.6, "LC-ωPBE-D3(BJ)": 11.7}, "agreement": "The 4 methods agree in sign, and span 2.7, or 30% of ωB97M-V's value. They share the structures and the model of the water, whose errors aren't in that spread.", "in_another_continuum": {"ωB97M-V in C-PCM": 9.9}}], "free_energy's_parts_kJ_per_mol": {"ωB97M-V energy in a vacuum": -796.5, "ωB97M-V SMD solvation": 752.5, "B3LYP-D4 nuclear motion, with spin and symmetry": -7.1, "total with no outer waters": -51.1, "ωB97M-V change to the model with outer waters": 27.6, "total with 12 outer waters": -23.5}, "species": [{"species": "[Cu(H₂O)₆]²⁺", "spin": "doublet", "spins_tried": ["doublet"], "ωB97M-V_⟨S²⟩": 0.751, "coordination_number": 6, "shape": "octahedral", "bonds_to_the_centre": [{"donor": "H₂O", "B3LYP-D4_lengths_Å": [2.022, 2.025, 2.027, 2.028, 2.302, 2.309], "ωB97M-V_bond_orders": [0.18, 0.18, 0.18, 0.18, 0.07, 0.07]}], "ωB97M-V_charges_e": {"Cu": 1.49, "H₂O, on average": 0.09}, "ωB97M-V_spin_on_the_centre": 0.81, "most_positive_proton": {"on": "O", "ωB97M-V_charge_e": 0.442, "B3LYP-D4_bond_length_Å": 0.973}, "ωB97M-V_levels_eV": {"highest filled": -11.1, "lowest empty": -1.126}, "ωB97M-V_dipole_D": 3.8, "ωB97M-V_SMD_solvation_energy_kJ_per_mol": -919.8, "B3LYP-D4_zero_point_energy_kJ_per_mol": 385.2, "B3LYP-D4_symmetric_stretch_of_the_bonds_to_the_centre_cm⁻¹": 373, "symmetry_number": 24, "searched": {"relaxations by the learned potential": 264, "constitutions ranked by DFT": 8, "forms that DFT began to relax": 6}, "other_forms": [{"form": "[Cu(H₂O)₅]²⁺", "spin": "doublet", "shape": "square pyramidal", "donors": {"H₂O": 5}, "free_energy_above_it_with_no_outer_waters_kJ_per_mol": {"ωB97M-V": 5.5, "PBE0-D3(BJ)": 2.9, "r²SCAN-D4": 5.8, "LC-ωPBE-D3(BJ)": -0.2}}, {"form": "[Cu(H₂O)₄]²⁺", "spin": "doublet", "shape": "square planar", "donors": {"H₂O": 4}, "free_energy_above_it_with_no_outer_waters_kJ_per_mol": {"ωB97M-V": 33.1, "PBE0-D3(BJ)": 29.0, "r²SCAN-D4": 35.6, "LC-ωPBE-D3(BJ)": 23.6}}], "its_clusters_with_outer_waters": [{"hydrogen_bonds_given_to_the_outer_waters": 12, "hydrogen_bonds_taken_from_them": 5, "ωB97M-V_charge_on_them_e": 0.58, "B3LYP-D4_bonds_to_the_centre_Å": {"H₂O": [2.018, 2.023, 2.03, 2.035, 2.403, 2.435]}, "ωB97M-V_chemical_potential_less_that_with_no_outer_waters_kJ_per_mol": -25.5}, {"hydrogen_bonds_given_to_the_outer_waters": 12, "hydrogen_bonds_taken_from_them": 4, "ωB97M-V_charge_on_them_e": 0.6, "B3LYP-D4_bonds_to_the_centre_Å": {"H₂O": [1.963, 1.994, 2.066, 2.082, 2.33, 2.508]}, "ωB97M-V_chemical_potential_less_that_with_no_outer_waters_kJ_per_mol": -27.8}, {"hydrogen_bonds_given_to_the_outer_waters": 12, "hydrogen_bonds_taken_from_them": 4, "ωB97M-V_charge_on_them_e": 0.62, "B3LYP-D4_bonds_to_the_centre_Å": {"H₂O": [2.004, 2.019, 2.022, 2.033, 2.425, 2.428]}, "ωB97M-V_chemical_potential_less_that_with_no_outer_waters_kJ_per_mol": -25.9}]}, {"species": "CHN₄⁻", "spin": "singlet", "ωB97M-V_most_negative_donor's_charge_e": -0.4, "ωB97M-V_levels_eV": {"highest filled": -9.619, "lowest empty": 1.725}, "ωB97M-V_dipole_D": 3.41, "ωB97M-V_SMD_solvation_energy_kJ_per_mol": -262.4, "B3LYP-D4_zero_point_energy_kJ_per_mol": 88.4, "symmetry_number": 2, "searched": {"relaxations by the learned potential": 176, "constitutions ranked by DFT": 1, "forms that DFT began to relax": 1}, "its_clusters_with_outer_waters": [{"hydrogen_bonds_given_to_the_outer_waters": 0, "hydrogen_bonds_taken_from_them": 5, "ωB97M-V_charge_on_them_e": -0.38, "ωB97M-V_chemical_potential_less_that_with_no_outer_waters_kJ_per_mol": 1.8}, {"hydrogen_bonds_given_to_the_outer_waters": 0, "hydrogen_bonds_taken_from_them": 4, "ωB97M-V_charge_on_them_e": -0.37, "ωB97M-V_chemical_potential_less_that_with_no_outer_waters_kJ_per_mol": 0.1}, {"hydrogen_bonds_given_to_the_outer_waters": 0, "hydrogen_bonds_taken_from_them": 5, "ωB97M-V_charge_on_them_e": -0.38, "ωB97M-V_chemical_potential_less_that_with_no_outer_waters_kJ_per_mol": 2.8}]}, {"species": "[Cu(CHN₄)(H₂O)₄]⁺", "spin": "doublet", "spins_tried": ["doublet"], "ωB97M-V_⟨S²⟩": 0.752, "coordination_number": 5, "shape": "square pyramidal", "opposite_each_other": ["H₂O and H₂O", "H₂O and ring N (like atom 2) of CHN₄"], "bonds_to_the_centre": [{"donor": "ring N (like atom 2) of CHN₄", "B3LYP-D4_lengths_Å": [1.954], "ωB97M-V_bond_orders": [0.28]}, {"donor": "H₂O", "B3LYP-D4_lengths_Å": [2.001, 2.033, 2.035, 2.246], "ωB97M-V_bond_orders": [0.17, 0.17, 0.17, 0.07]}], "ωB97M-V_charges_e": {"Cu": 1.44, "CHN₄": -0.74, "H₂O, on average": 0.08}, "ωB97M-V_spin_on_the_centre": 0.75, "most_positive_proton": {"on": "O", "ωB97M-V_charge_e": 0.446, "B3LYP-D4_bond_length_Å": 0.973}, "ωB97M-V_levels_eV": {"highest filled": -10.539, "lowest empty": -1.044}, "ωB97M-V_dipole_D": 15.1, "ωB97M-V_SMD_solvation_energy_kJ_per_mol": -368.2, "B3LYP-D4_zero_point_energy_kJ_per_mol": 357.3, "symmetry_number": 1, "searched": {"relaxations by the learned potential": 220, "constitutions ranked by DFT": 32, "forms that DFT began to relax": 9}, "other_forms": [{"form": "[Cu(CHN₄)(H₂O)₅]⁺", "spin": "doublet", "shape": "octahedral", "donors": {"ring N (like atom 2) of CHN₄": 1, "H₂O": 5}, "free_energy_above_it_with_no_outer_waters_kJ_per_mol": {"ωB97M-V": 2.8, "PBE0-D3(BJ)": 5.9, "r²SCAN-D4": 2.8, "LC-ωPBE-D3(BJ)": 8.7}}, {"form": "[Cu(CHN₄)(H₂O)₃]⁺", "spin": "doublet", "shape": "square planar", "donors": {"ring N (like atom 2) of CHN₄": 1, "H₂O": 3}, "free_energy_above_it_with_no_outer_waters_kJ_per_mol": {"ωB97M-V": 14.3, "PBE0-D3(BJ)": 11.9, "r²SCAN-D4": 15.3, "LC-ωPBE-D3(BJ)": 10.2}}], "B3LYP-D4_harmonic_wavenumbers_cm⁻¹": "30 47 56 82 84 99 110 128 172 176 183 229 241 259 265 285 331 337 389 400 446 498 581 592 677 680 738 750 773 898 1038 1059 1163 1207 1238 1272 1345 1471 1568 1573 1574 1585 3277 3552 3590 3733 3758 3774 3775 3804 3835", "B3LYP-D4_atoms_Å": "Cu 0.000 0.000 0.000; C 3.433 1.412 1.485; N 2.445 1.474 0.590; N 1.657 0.460 0.929; N 2.125 -0.190 1.969; N 3.252 0.392 2.344; H 4.276 2.099 1.515; O -1.447 -0.697 -1.193; O -1.406 1.296 1.178; O 0.484 1.390 -1.402; O -0.095 -1.696 1.120; H -1.945 -0.011 -1.671; H -2.114 -1.251 -0.751; H -2.303 0.935 1.270; H -1.107 1.455 2.087; H 1.257 1.873 -1.037; H -0.207 2.057 -1.557; H 0.596 -1.610 1.811; H -0.937 -1.820 1.592", "forms_compared_with_outer_waters": {"about": "Each is from its own search, and as DFT left it. Their free energies are by ωB97M-V and the learned potential's vibrations, and are unsure by about 10 kJ/mol. ", "forms": [{"form": "[Cu(CHN₄)(H₂O)₄]⁺", "spin": "doublet", "shape": "square pyramidal", "donors": {"ring N (like atom 2) of CHN₄": 1, "H₂O": 4}, "free_energy_kJ_per_mol": 0}, {"form": "[Cu(CHN₄)(H₂O)₅]⁺", "spin": "doublet", "shape": "octahedral", "donors": {"ring N (like atom 2) of CHN₄": 1, "H₂O": 5}, "free_energy_kJ_per_mol": 7}]}, "its_clusters_with_outer_waters": [{"hydrogen_bonds_given_to_the_outer_waters": 7, "hydrogen_bonds_taken_from_them": 4, "ωB97M-V_charge_on_them_e": 0.28, "B3LYP-D4_bonds_to_the_centre_Å": {"ring N (like atom 2) of CHN₄": [2.007], "H₂O": [1.994, 2.026, 2.036, 2.264]}, "ωB97M-V_chemical_potential_less_that_with_no_outer_waters_kJ_per_mol": -15.3}], "the_first_cluster's_B3LYP-D4_atoms_Å": "Cu 0.000 0.000 0.000; C 3.659 1.502 0.782; N 2.529 1.434 0.082; N 1.824 0.477 0.686; N 2.487 -0.013 1.703; N 3.648 0.614 1.789; H 4.480 2.184 0.568; O -1.565 -0.550 -1.107; O -1.196 1.004 1.640; O 0.245 1.520 -1.333; O -0.095 -1.833 0.857; H -2.175 0.228 -1.271; H -2.115 -1.205 -0.616; H -2.158 0.857 1.481; H -1.018 0.604 2.532; H 1.154 1.851 -1.145; H -0.375 2.297 -1.195; H 0.324 -1.933 1.759; H -1.044 -2.069 0.971; O -0.913 3.704 1.706; H 0.016 3.925 1.873; H -0.962 2.715 1.768; O -0.702 -0.043 4.094; H -1.492 -0.466 4.462; H -0.070 -0.782 3.914; O 2.603 -3.907 4.219; H 3.535 -3.635 4.017; H 2.471 -4.735 3.732; O 5.153 -3.069 3.704; H 5.221 -2.079 3.714; H 5.448 -3.332 2.819; O -3.068 1.328 -4.189; H -3.495 0.547 -4.572; H -2.101 1.116 -4.179; O -3.843 0.479 1.024; H -4.588 0.876 1.500; H -3.858 0.859 0.117; O -3.239 1.497 -1.473; H -2.691 2.294 -1.288; H -3.319 1.457 -2.459; O -0.352 0.869 -4.008; H -0.098 1.036 -3.074; H -0.134 -0.063 -4.163; O 5.288 -0.343 3.822; H 6.188 -0.003 3.706; H 4.759 0.056 3.081; O -1.439 3.515 -0.914; H -1.259 3.741 0.039; H -1.334 4.332 -1.425; O -2.841 -2.060 0.782; H -3.471 -2.783 0.641; H -3.370 -1.257 1.000; O 1.118 -1.860 3.221; H 1.776 -1.239 2.822; H 1.631 -2.629 3.582"}], "run_times": ["a search by a learned potential (OrbMol-v2, with a cheap continuum), with single points by B3LYP-D4 in C-PCM water in PySCF, 3 runs (3 to 19 atoms): 18 to 197 s each on 8 vCPUs (AMD EPYC).", "relaxation of the likeliest forms by B3LYP-D4 in C-PCM water, in PySCF, 3 runs (19 to 22 atoms): 189 to 899 s each on 8 vCPUs (AMD EPYC, Intel Xeon).", "a search by a learned potential (OrbMol-v2, with a cheap continuum), with single points and forces by B3LYP-D4 in C-PCM water in PySCF (19 atoms): 230 s on 8 vCPUs (AMD EPYC).", "relaxation of the likeliest forms by B3LYP-D4 in C-PCM water, in PySCF, 2 runs (3 to 6 atoms): 17 to 32 s each on 4 vCPUs (AMD EPYC, Intel Xeon).", "vibrations by B3LYP-D4 in C-PCM water, in PySCF, 2 runs (3 to 6 atoms): 5 to 28 s each on 4 vCPUs (AMD EPYC).", "def2-TZVPD single points in PySCF, in four functionals in SMD water, and in ωB97M-V also in C-PCM and a vacuum, 10 runs (3 to 22 atoms): 11 to 1,036 s each on 4 vCPUs (AMD EPYC, Intel Xeon).", "vibrations by B3LYP-D4 in C-PCM water, in PySCF, 6 runs (13 to 22 atoms): 98 to 833 s each on 16 vCPUs (AMD EPYC, Intel Xeon).", "a search of outer waters by a learned potential (OrbMol-v2, with a cheap continuum), 8 runs (42 to 58 atoms): 485 to 1,395 s each on 32 vCPUs (AMD EPYC, Intel Xeon).", "relaxation with outer waters by B3LYP-D4 in C-PCM water, in PySCF, 7 runs (42 to 55 atoms): 476 to 1,340 s each on 16 vCPUs (AMD EPYC).", "vibrations with outer waters by B3LYP-D4 in C-PCM water, in PySCF, 16 runs (42 to 55 atoms): 1,295 to 2,106 s each on 32 vCPUs (AMD EPYC, Intel Xeon).", "def2-TZVPD single points in PySCF, in three functionals in SMD water, 6 runs (42 to 55 atoms): 478 to 1,498 s each on 16 vCPUs (AMD EPYC, Intel Xeon).", "a search by a learned potential (OrbMol-v2, with a cheap continuum), with single points and forces by B3LYP-D4 in C-PCM water in PySCF (22 atoms): 644 s on 16 vCPUs (Intel Xeon).", "relaxation with outer waters by B3LYP-D4 in C-PCM water, in PySCF (58 atoms): 1,045 s on 32 vCPUs (AMD EPYC).", "def2-TZVPD single points in PySCF, in three functionals in SMD water, 2 runs (55 to 58 atoms): 1,105 to 1,193 s each on 32 vCPUs (AMD EPYC)."]}